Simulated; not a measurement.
{"formula": "AgCrSnSe2S2", "space_group": "Imm2", "property": "Bader charges", "method": {"name": "r²SCAN, with Bader's analysis of the density", "program": "our DFT code", "known_error": "In our tests on over 100 crystals, our DFT code's and VASP's mean charges of an element differed by 0.01 e in the median, and by about 0.3 e at most, in perchlorates, where our DFT code's match a calculation with all the electrons."}, "notes": ["Sites are numbered by element in the order of the structure's list, and are given only where an element's atoms differ by 0.05 e or more.", "A Bader charge is not an oxidation state: in a salt it's usually smaller, and in an alloy it also counts how the atoms share the space.", "Our own script averages the atoms' charges, and gives any maximum of the density on a bond between two like atoms of a non-metal or metalloid to those atoms.", "The values leave out spin–orbit coupling.", "The remaining notes are on the crystal's structure and ground state.", "r²SCAN can choose the wrong magnetic order, or give one to a crystal that really has none."], "caution": "The crystal's structure or ground state is in some doubt; see the notes after the results.", "structure": {"cell": {"a": 7.512, "b": 7.753, "c": 10.698}, "sites": [["Ag", "2a", 0, 0, 0], ["Ag", "2b", 0, 0.5, 0.2834], ["Cr", "4c", 0.2411, 0, 0.3981], ["Sn", "4d", 0, 0.2444, 0.6402], ["Se", "4c", 0.2554, 0, 0.1595], ["Se", "4d", 0, 0.2854, 0.8897], ["S", "4c", 0.2367, 0, 0.6271], ["S", "4d", 0, 0.2139, 0.4013]], "relaxed_in": "r²SCAN", "starting_structure": "a calculated one from the Materials Project"}, "values": {"mean_charges_e": {"Ag": 0.4, "Cr": 1.35, "Sn": 1.52, "Se": -0.73, "S": -0.91}, "charges_of_unlike_sites_e": {"Ag1": 0.33, "Ag2": 0.48}, "mean_basin_volumes_Å3": {"Ag": 22.8, "Cr": 10.5, "Sn": 16.2, "Se": 27.7, "S": 25.4}}, "ground_state": {"method": "r²SCAN", "program": "our DFT code", "energy_above_hull_meV_per_atom": 12, "magnetic_order": "antiferromagnetic"}, "notes_on_the_results": {"notes": ["The remaining notes are on the crystal's structure and ground state.", "Without a U, the gap in r²SCAN of a compound with moments on an open d shell can be several times too narrow."]}, "run_times": {"this_property": ["Our DFT code, r²SCAN single point with Bader charges (28 atoms, 150 k-points, spin-polarised): 2.0 min on 16 vCPUs (AMD EPYC)."]}}